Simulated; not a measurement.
{"property": "adsorption energy", "adsorbate": "MoCl5", "adsorbate_name": "molybdenum pentachloride", "adsorbate_formula": "Cl5Mo", "surface": "TiN(111), with a full layer of NH in the places of the next N", "series": ["Adsorption of compounds of Mo on TiN(111), with a full layer of NH in the places of the next N, changing the ligands", "Adsorption of the compounds MCl5 on TiN(111), with a full layer of NH in the places of the next N, changing the central atom M", "Adsorption of MoCl5 on NHx-ended nitrides, changing the nitride", "Adsorption of MoCl5 on TiN(111), changing how the surface is ended"], "definition": "The energy of the slab with one adsorbate, less those of the relaxed clean slab and the free adsorbate, so that a negative one means binding. It has no zero-point, thermal or spin–orbit term.", "method": "Plane-wave PAW DFT, with a dipole correction and Gaussian smearing of 0.2 eV, extrapolated to none. r²SCAN+rVV10 relaxed the slabs at a cutoff of 570 eV with a shifted 2×2 mesh, and their energies are single points with a shifted 3×3 mesh. rev-vdW-DF2 and vdW-DF2 each relaxed the lowest structure and its references again, with no search of its own (so a looser form may be lower in it) and with the slab scaled to its own lattice, at 510 eV (570 for vdW-DF2). The free adsorbate is in a box, at Γ with 0.01 eV of smearing. The DFT code's cutoffs are the middle of a smooth edge, and its single points have its search for lower electronic states. Its runs with the adsorbate are spin-polarised, with a free moment.", "slab": "The slab was cut from the bulk crystal, with 7 atomic layers, of which 4 are Ti. The lowest 3 are held at the bulk's places. A held layer of O covers its back. Its cell has 48 Ti, 48 N, 12 H and 12 O, and one adsorbate on one side, which is 1.08 per nm².", "search": "The learned potential PET-MAD with D3 and another learned potential proposed poses from 208 starts and 48 further moves. DFT took a few steps in 10 trials, and went on to relax 3. The search was for the whole molecule, and didn't look for its reactions, whose products may lie much lower. Starts were put in contact, so a barrier may lie between the gas and a structure here.", "known_errors": "This sort of face wasn't checked against measurements. On others r²SCAN+rVV10 mostly bound small adsorbates too strongly, with mean errors of 23% for atoms, radicals and CO on bare metals, 31% for other molecules there and 41% on bare conducting compounds. Against the RPA on its own structures, on Cu, Ru, Mo and TiN, r²SCAN+rVV10 bound molecules more strongly by 0.42 eV on average (44%, in 38 cases), and atoms and radicals by 0.45 eV (12%, in 17). rev-vdW-DF2 did so by 21% and 13%. In 70 random cases, two searches that were at least as thorough as this one differed by over 0.05 eV in five (by up to 1.2 eV, or about 50%), and in a sixth only one of them found a minimum with the molecule whole. So a lower structure is missed in a few per cent or more. In 25 cases, 1.3 to 2 times the area moved the energy by 0.02 eV on average (1%), and 0.19 at most. On ten metallic faces two more held layers moved CO's and O's energies by 0.06 eV on average (2%), and by 0.13 at most.", "notes": ["The full, ordered layer is an idealised ending."], "adsorption_energy_eV": {"r²SCAN+rVV10": -2.46, "rev-vdW-DF2": -1.87, "vdW-DF2": -2.04}, "agreement": "The 3 functionals agree on the sign. They span 0.59 eV, or 24% of r²SCAN+rVV10's value.", "log10_of_the_desorption_rate_per_s": {"about": "Only an estimate, which takes the binding energy for the barrier. Its prefactor of 1e16 per second is assumed, and could be off by two or three powers of ten. Each 0.1 eV of error in the energy is about another, and r²SCAN+rVV10 mostly binds too strongly, so the true rate is probably higher, and may lie outside the range. A reaction may come first.", "150 °C": {"r²SCAN+rVV10": -13, "range_over_the_functionals": [-13, -6]}, "300 °C": {"r²SCAN+rVV10": -6, "range_over_the_functionals": [-6, 0]}}, "in_r²SCAN+rVV10": {"geometry": {"about": "A bond here is a distance within 0.4 Å of the sum of two covalent radii, or 0.3 Å with H.", "binding": "No atom of it is within bonding distance of the surface. It accepts 4 hydrogen bonds.", "hydrogen_bonds_ang": [{"surface N–H···Cl": 2.41}, {"surface N–H···Cl": 2.42}, {"surface N–H···Cl": 2.54}, {"surface N–H···Cl": 2.55}], "height_of_its_lowest_Cl_over_the_outermost_N_ang": 2.89, "its_most_changed_bonds_free_and_adsorbed_ang": {"Mo–Cl": [[2.222, 2.405], [2.235, 2.407], [2.235, 2.214], [2.306, 2.318]]}, "largest_move_in_the_slab_but_for_H_ang": {"Ti": 0.03}, "shortest_distance_to_its_periodic_images_ang": 5.65}, "parts_of_the_energy_eV": {"straining_the_slab": 0.13, "straining_the_adsorbate": 0.36, "between_its_periodic_images_without_the_slab": 0.0, "joining_the_two_in_those_shapes": -2.95}, "rVV10's_term_within_the_whole_eV": -0.49, "bader_charges_e": {"net_on_the_adsorbate's_atoms": -0.87, "at_its_closest_bonds_before_and_after": {"surface H (which had bonds to 1 N)": [0.35, 0.43], "adsorbate Cl (which had bonds to 1 Mo)": [-0.46, -0.55]}}, "dipole_of_the_free_adsorbate_debye": 0.6, "work_function_clean_and_covered_eV": [2.49, 5.52], "moments_muB": {"free_adsorbate": 1.0, "clean_slab": 0.0, "slab_with_the_adsorbate": 2.03, "of_which_on_the_adsorbate_by_hirshfeld": 2.01}, "vibrations": {"about": "Harmonic and unscaled. The slab is fixed. Modes against the surface are rough, and those under 100 cm⁻¹ aren't listed.", "free_per_cm": [442, 415, 394, 383, 321, 184, 177, 175, 147, 123], "adsorbed_per_cm": [441, 366, 319, 296, 271, 171, 157, 153, 145, 125], "change_of_zero_point_energy_on_adsorption_eV": 0.0}, "other_relaxed_structures": [{"binding": "No atom of it is within bonding distance of the surface. It accepts 5 hydrogen bonds.", "energy_from_the_same_zero_eV": -2.43}, {"binding": "2 of its Cl are each bonded to 1 Ti of the surface; its Mo is bonded to 1 Ti of the surface. It accepts 3 hydrogen bonds. Within the slab 3 Ti–N bonds opened.", "closest_bonds": ["adsorbate Cl (which had bonds to 1 Mo) to surface Ti (which had 6 N among its neighbours), 2.46 Å", "adsorbate Cl (which had bonds to 1 Mo) to surface Ti (which had 6 N among its neighbours), 2.53 Å"], "moment_muB": 2.96, "energy_from_the_same_zero_eV": -1.99}], "structure": {"about": "In Å, from the slab's nearest atom, with z along the outward normal.", "cell_ang": [[10.347, 0.0, 0.0], [-5.174, 8.961, 0.0], [0.0, 0.0, 31.0]], "adsorbate": ["Mo -2.48 -0.05 2.57", "Cl -3.87 -1.98 2.18", "Cl -4.27 1.25 1.88", "Cl -0.69 -1.35 1.88", "Cl -1.09 1.87 2.18", "Cl -2.48 -0.05 4.79"], "nearest_atoms_of_the_slab": ["H 0.00 0.00 0.00", "H -5.08 -0.01 -0.01", "H -2.64 -1.63 -0.01", "H -0.03 -2.94 0.00", "H -2.51 1.61 -0.01", "H -0.05 2.91 0.00", "H -5.09 2.93 0.01", "H -5.07 -2.91 0.01", "N 0.04 0.01 -1.02", "N -5.14 0.00 -1.03", "N -2.55 1.50 -1.03", "N 0.04 -2.98 -1.02", "N -2.56 -1.49 -1.02", "N -5.13 2.99 -1.01", "H -2.56 -4.43 0.01", "N 0.03 2.99 -1.01", "N -5.13 -2.98 -1.01", "H -2.52 4.43 0.01", "H 2.61 -1.49 0.01"]}}, "as_the_other_functionals_relaxed_it": {"rev-vdW-DF2": {"lattice_longer_by_percent": 0.1, "binding": "No atom of it is within bonding distance of the surface. It accepts 5 hydrogen bonds.", "distance_from_its_Mo_to_H_ang": 3.0}, "vdW-DF2": {"lattice_longer_by_percent": 2.5, "binding": "No atom of it is within bonding distance of the surface. It accepts 3 hydrogen bonds.", "distance_from_its_Mo_to_H_ang": 3.18}}, "orbital_levels_from_the_vacuum_eV": {"about": "An empty level within 1.2 eV of the vacuum is left out.", "r²SCAN+rVV10": {"free_adsorbate": {"highest_filled": -6.44, "lowest_empty": -5.95}}}, "runs_below": "They are those on the slab with its adsorbate, and any that ran out of memory. The references' had like inputs, and are left out with their warnings. The first steps were stopped after six on purpose, which the DFT code can call a failure.", "run_times": ["relaxations with a learned potential, and not DFT (126 atoms): 29 s on one shared H100.", "search for poses with the learned potential PET-MAD-S 1.6.0 and D3 (126 atoms): 1,595 s on 16 vCPUs (AMD EPYC).", "r²SCAN+rVV10 first steps from several poses in the DFT code, 3 runs (126 atoms): 1,309 to 3,101 s each on 8 vCPUs (AMD EPYC).", "r²SCAN+rVV10 relaxation, 3 runs (126 atoms): 225 to 714 s each on 8 vCPUs (AMD EPYC).", "run in the DFT code that needed more memory, 3 runs: 175 to 948 s each on 8 vCPUs (AMD EPYC).", "r²SCAN+rVV10 forces at displaced structures, for vibrations, in the DFT code (126 atoms): 3,315 s on 16 vCPUs (AMD EPYC).", "run in the DFT code that needed more memory: 985 s on 16 vCPUs (AMD EPYC).", "r²SCAN+rVV10 single point (126 atoms): 526 s on 32 vCPUs (Intel Xeon).", "r²SCAN+rVV10 single point, 2 runs (126 atoms): 512 to 779 s each on 16 vCPUs (AMD EPYC).", "rev-vdW-DF2 relaxation (126 atoms): 707 s on 8 vCPUs (AMD EPYC).", "rev-vdW-DF2 single point (126 atoms): 357 s on 16 vCPUs (AMD EPYC).", "vdW-DF2 relaxation (126 atoms): 408 s on 16 vCPUs (AMD EPYC).", "vdW-DF2 single point (126 atoms): 348 s on 16 vCPUs (AMD EPYC)."]}